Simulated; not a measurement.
{"formula": "PaHIBr", "space_group": "R3m", "property": "magnetic ground state among collinear orders", "method": {"name": "r²SCAN+rVV10", "program": "dft", "known_error": "On compounds of Ce, Yb and the actinides in our tests, it told rightly whether a magnet has a net moment or is an antiferromagnet in 29 of 41, and gave moments to 30 of 43 that have no magnetic order. Its competing phases and elements may have used any of our builds. Put on one zero, their energies agreed within 0.13 meV per atom in nine of ten, but about one magnetic run in fifty ended in another state."}, "notes": ["The moments are spins alone, and a site's is that within a sphere whose radius is about 0.4 of its atom's shortest bond.", "The values with spin–orbit coupling rest on a further run, with no atom moved and the spins started along c. All the others leave it out.", "The polarisation is averaged over about 0.1 eV.", "Few compounds of Pa have been made, so a missing competing phase is likelier than usual.", "A partly filled 5f shell has several states in r²SCAN, and a calculation can end in one that is up to 0.1 eV per atom above the lowest, with another gap and another ranking of the magnetic orders. In our tests, r²SCAN's volumes for metals with moments on uranium, plutonium or americium ran from 6% too small to 15% too large.", "Without a U, r²SCAN+rVV10 can turn an insulating oxide or halide with moments into a metal.", "r²SCAN+rVV10 can give a metal moments that are too large, or that the real one lacks, and can choose the wrong order."], "caution": "Some of these results are doubtful; see the notes after them.", "values": {"magnetic_order": "ferromagnetic", "kind_of_order_is_decided_in_this_method": false, "net_moment_μB_per_formula_unit": 2.0, "magnetisation_T": 0.23, "site_moments_μB": {"Pa": 1.18, "H": 0.03}, "spin_polarisation_at_fermi_level_percent": 100, "whole_band_gap_of_the_insulating_spin_eV": 3.58, "with_spin_orbit": {"sizes_of_spin_moments_μB": {"Pa": 1.1}, "net_spin_moment_μB_per_formula_unit": 1.94}, "without_it_on_the_same_k_points": {"sizes_of_spin_moments_μB": {"Pa": 1.18}, "net_spin_moment_μB_per_formula_unit": 2.0}, "list_of_orders": [{"order": "parallel spins", "energy_meV_per_magnetic_atom": 0}, {"order": "spins opposed in none of the Pa–Pa pairs at 3.92 Å, none at 6.79 Å and all at 7.92 Å", "energy_meV_per_magnetic_atom": 0.4}, {"order": "spins opposed in 1/3 of the Pa–Pa pairs at 3.92 Å, 2/3 at 6.79 Å and 5/6 at 7.92 Å", "energy_meV_per_magnetic_atom": 101}, {"order": "spins opposed in 2/3 of the Pa–Pa pairs at 3.92 Å, 2/3 at 6.79 Å and 1/3 at 7.92 Å", "energy_meV_per_magnetic_atom": 170}]}, "structure": {"cell": {"a": 3.923, "c": 22.762}, "sites": [["Pa", "3a", 0, 0, 0], ["H", "3a", 0, 0, 0.3344], ["I", "3a", 0, 0, 0.7657], ["Br", "3a", 0, 0, 0.5778]], "relaxed_in": "r²SCAN+rVV10", "starting_structure": "a calculated one from the Alexandria database"}, "ground_state": {"method": "r²SCAN+rVV10", "program": "dft", "energy_above_hull_meV_per_atom": 5}, "notes_on_the_results": {"notes": ["By their coarse meshes of k-points, the list's energies can be several meV off.", "The moments on protactinium are the spins alone, without the orbital moment, which opposes the spin and is usually as large or larger. The real moments on protactinium, and their order, may be quite different, and in many such metals they vanish.", "The magnetic order is undecided, since the lowest states are too close to rank with confidence. One of them has opposed spins and no net moment, and the values are for another.", "This is the lowest state found from seven collinear starts. The list's distances and energies, per Pa, are from rougher runs with fewer k-points, on the structure relaxed from parallel spins. With the two compared states relaxed and with the full k-points, the best other state lies 0.4 meV per Pa higher. The list leaves out further states, from +170 up.", "It is a half-metal, with its gap in the minority spin. DFT can miss strong correlation in the 5f bands of protactinium, so the real states at the Fermi level may be quite different."]}}